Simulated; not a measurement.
{"step": "CH2CH(O)CH2NC* → CH2CHCH2NC* + O*", "face": "δ-Ni₂Si(100)", "about": "Part of a network of reactions for the thermal atomic layer deposition of Ni2Si on itself. The slab was cut from the crystal at rev-vdW-DF2's lattice (a = 5.016, b = 3.715, c = 7.040 Å), and is 6.9 Å thick, with its lowest 44% of atoms held and Ni outermost. In rev-vdW-DF2 it had the lowest surface energy, by only 1 to 3%, of 57 endings of 9 low-index faces that aren't polar, each in its smallest cell, at chemical potentials midway between those of the film's equilibria with its two neighbouring solids. In rev-vdW-DF2's tests of this slab with Cl, CO and an adatom, a finer k-mesh than the energies' moved an energy of adsorption by up to 0.007 eV (0.5%), a wider cell (where the site was the same) by 0.009 eV (0.7%), and more held layers by 0.07 eV (5.0%), where the percentages are of those energies' mean size. The film is taken to be this form of the crystal, though it may grow in another, or be amorphous.", "method": "Plane-wave PAW DFT in our DFT code. rev-vdW-DF2 made the structures and vibrations, from starts that learned potentials proposed, and r²SCAN+rVV10, optB88-vdW and RPBE are single points on those structures. optB88-vdW is close kin to rev-vdW-DF2, so their agreement shows little, and RPBE has no dispersion, so it binds large fragments too weakly. A star marks what is adsorbed. Each fragment is alone in its cell on a clean face, where a film that grows is crowded and rough. Energies are electronic, with no zero-point energy unless they say so. The slab is Ni48Si24, with its lowest 32 atoms held, in a cell of 1.05 nm² by 25 Å, with a dipole correction. Its k-mesh is 2×2 shifted for structures and 3×3 for energies, which are extrapolated from a Gaussian smearing of 0.2 eV. Each energy had a search for lower electronic states. rev-vdW-DF2's also tested for a magnet, and the other methods have spin only where it found one. Wavenumbers are with the slab held still, so by the reduced mass the stretch of a bond to one of its atoms is too low, by up to about half where that atom is much the lighter. Reactants and products are each at their lowest found, and apart, from runs that aren't among those timed here. Atoms count as bonded within 1.22 times the sum of their covalent radii plus 0.1 Å, and hollows of different stacking aren't told apart.", "search": "The learned potential PET-MAD began 18 scans and 40 guesses with the bonds half made, and refined the lowest, which it also tried at 24 other places. Another learned potential climbed from 32 copies of the lowest tops. DFT tried 3 of the lowest paths, and a lower one may exist. Moves between sites and conformers are taken to be faster than the step. One calculator jumped between all these structures, which is the likely cause of any warning on its trajectory's energy.", "known_errors": ["Against 15 barriers of small molecules on Ru, Rh, Ir and NiAl, derived from measurements (three are those of functionals that match molecular beams, one of them RPBE), the mean absolute error was 0.41 eV (46% of the mean size) in rev-vdW-DF2, 0.50 (55%) in r²SCAN+rVV10, 0.35 (39%) in optB88-vdW and 0.16 (18%) in RPBE. On average rev-vdW-DF2 put the 7 from the gas 0.56 eV (77%) too low, the 5 splittings on the surface 0.29 eV (31%) too low and the 3 recombinations 0.28 eV (22%) too high. In rev-vdW-DF2, 29 differences between them of over 0.2 eV (0.87 on average) were 58% off, and 86% had the right sign. So rev-vdW-DF2 missed our pass mark (0.2 eV and 25%, with differences under 50% off and 85% right in sign). RPBE met it. Trends between faces are barely tested. No measured case had a halogen, a precursor or a large ligand, or was on Mo or a silicide.", "A random 162 steps were searched again on PET-MAD alone, about three times as hard and from another seed. In rev-vdW-DF2 its top was over 0.1 eV lower (about 14% of a typical barrier) in 24, and that much higher in 11. Only 10 of the lower ones were converged saddles that lead to the products, and those were at most 0.5 eV lower.", "As a test of the program alone, VASP made r²SCAN+rVV10 single points on the same structures for 1099 steps of smaller fragments without spin. Its barriers differed from our DFT code's by a mean 0.004 eV (0.6% of their mean size), and by at most 0.03."], "outcome": "The top is a saddle that was converged on DFT's forces, with a negative curvature along its mode. DFT relaxations from its two sides gave the structures before and after it. Those could stop at 0.05 eV/Å, so either may be a shelf and no true minimum.", "top_above_the_reactants_eV": {"rev-vdW-DF2": 0.49, "r²SCAN+rVV10": 0.53, "optB88-vdW": 0.46, "RPBE": 0.54, "range": "0.08 eV, 16% of their mean size (0.07 eV without RPBE)"}, "reaction_energy_eV": {"rev-vdW-DF2": -0.75, "r²SCAN+rVV10": -0.82, "optB88-vdW": -0.72, "RPBE": -0.77, "range": "0.10 eV, 13% of their mean size (0.10 eV without RPBE)", "signs": "agree"}, "rates": {"about": "By transition-state theory, at kT/h over the highest in free energy of the top and the two sides, with no tunnelling, diffusion or count of equivalent paths. Where two fragments meet, a constant is per site, and is to be multiplied by both coverages. The adsorbate's atoms vibrate harmonically on a rigid slab, with imaginary modes and those under 50 cm⁻¹ raised to that, which understates the entropy of what is loosely bound.", "°C": [200, 300, 400], "forward": {"rev-vdW-DF2_zero_point_change_to_the_top_eV": -0.06, "rev-vdW-DF2_prefactor_over_the_top_at_300_°C_per_s": "9.6e+12", "log10_rate_constant_per_s": {"rev-vdW-DF2": [8.3, 9.2, 9.8], "r²SCAN+rVV10": [7.9, 8.9, 9.5], "optB88-vdW": [8.6, 9.4, 10.0], "RPBE": [7.8, 8.8, 9.5], "range": [0.8, 0.6, 0.5], "range_without_RPBE": [0.7, 0.5, 0.5]}}, "backward": {"rev-vdW-DF2_zero_point_change_to_the_top_eV": -0.03, "rev-vdW-DF2_prefactor_over_the_top_at_300_°C_per_s": "3.5e+12", "log10_rate_constant_per_s": {"rev-vdW-DF2": [-0.4, 1.9, 3.5], "r²SCAN+rVV10": [-1.5, 1.0, 2.7], "optB88-vdW": [0.2, 2.4, 3.9], "RPBE": [-1.1, 1.3, 3.0], "range": [1.7, 1.4, 1.2], "range_without_RPBE": [1.7, 1.4, 1.2]}}}, "in_rev-vdW-DF2": {"apart": {"CH2CH(O)CH2NC*": "C to 1 Ni (×2); O to 1 Si", "CH2CHCH2NC*": "C to 1 Ni (×3)", "O*": "O to 1 Ni and 1 Si"}, "along_the_path": {"before": {"eV_against_the_top_on_the_structures_mesh": -0.48, "parting_C6–O11_Å": 1.44, "bonded": "C to 1 Ni (×2); O to 1 Si"}, "top": {"eV_against_the_top_on_the_structures_mesh": 0.0, "parting_C6–O11_Å": 1.93, "bonded": "C to 1 Ni (×2); O to 1 Ni and 1 Si"}, "after": {"eV_against_the_top_on_the_structures_mesh": -1.27, "parting_C6–O11_Å": 3.27, "bonded": "C to 1 Ni (×3); O to 1 Ni and 1 Si"}}, "at_the_top": {"bonds_to_the_slab_Å": {"C1–Ni(s)": [1.8], "C8–Ni(s)": [2.06], "O11–Si(s)": [1.65], "O11–Ni(s)": [2.01]}, "own_bonds_Å": {"C1–N2": 1.19, "N2–C3": 1.43, "C3–C6": 1.51, "C6–C8": 1.43}, "bader_charge_e": -1.28, "bader_charges_e": {"C1": 0.74, "N2": -1.39, "C3": 0.43, "C6": 0.13, "C8": -0.17, "O11": -1.29}, "work_function_eV": {"clean": 4.95, "with_it": 4.23}, "d_band_centre_of_the_bonded_atoms_when_clean_eV": -1.43, "largest_move_of_a_slab_atom_Å": 0.18, "wavenumbers_cm-1": "432i 78 103 138 152 248 293 313 337 359 377 465 575 659 666 814 861 902 972 1035 1086 1156 1223 1299 1335 1403 1421 2053 2927 2963 2970 3051 3069", "structure_Å": "C1 0.00 0.00 1.62; N2 -0.01 -0.85 2.45; C3 0.11 -2.20 2.87; H4 0.16 -2.23 3.98; H5 -0.79 -2.75 2.57; C6 1.35 -2.88 2.33; H7 1.49 -3.88 2.75; C8 2.51 -2.10 2.01; H9 3.46 -2.60 2.23; H10 2.46 -1.06 2.37; O11 0.62 -3.70 0.75; Ni(s) 0.04 0.93 0.08; Ni(s) 2.84 -1.52 0.07; Si(s) 1.33 -3.09 -0.60; Ni(s) -0.39 -4.88 -0.52"}}, "run_times": ["a search for a fragment's poses with the learned potential PET-MAD (83 atoms): 1,029 s on 16 vCPUs (Intel Xeon).", "a search for a step's saddles with the learned potential PET-MAD (83 atoms): 760 s on 16 vCPUs (Intel Xeon).", "rev-vdW-DF2 search for a saddle and its ends in our DFT code, with the learned potential PET-MAD choosing the steps (83 atoms): 805 s on 16 vCPUs (AMD EPYC).", "rev-vdW-DF2 relaxation of a slab in our DFT code (72 atoms): 23 s on 16 vCPUs (AMD EPYC).", "rev-vdW-DF2 single point on a slab in our DFT code, with a search for lower electronic states, 3 runs (72 to 83 atoms): 17 to 618 s each on 16 vCPUs (AMD EPYC, Intel Xeon).", "r²SCAN+rVV10 single point on a slab in our DFT code, with a search for lower electronic states, 2 runs (72 to 83 atoms): 100 to 157 s each on 16 vCPUs (AMD EPYC).", "optB88-vdW single point on a slab in our DFT code, with a search for lower electronic states, 2 runs (72 to 83 atoms): 37 to 79 s each on 16 vCPUs (AMD EPYC, Intel Xeon).", "RPBE single point on a slab in our DFT code, with a search for lower electronic states, 2 runs (72 to 83 atoms): 30 to 60 s each on 16 vCPUs (AMD EPYC).", "searches for saddles and their ends with a learned potential, and not DFT (83 atoms): 16 s on one shared H100.", "rev-vdW-DF2 force constants of an adsorbate by finite differences in our DFT code, 2 runs (83 atoms): 805 to 882 s each on 16 vCPUs (Intel Xeon)."]}